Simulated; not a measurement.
{"formula": "CsSnI3", "space_group": "Pnma", "property": "relaxed structure and ground state", "method": {"name": "r²SCAN", "program": "ABINIT 10.8.3", "in_general": "The crystal is relaxed with density functional theory in ABINIT, a plane-wave PAW code, using r²SCAN, a meta-GGA functional, with spin. DFT starts from a learned potential's guess (PET-MAD or PET-OMat) where that lies near the starting structure, and from the starting structure too where the guess goes far. A few collinear magnetic orders are tried wherever a moment survives, and the relaxation keeps the starting symmetry unless such an order lowers it. All this is at 0 K, for perfectly ordered crystals, without zero-point energy, spin–orbit coupling, a Hubbard U or long-range dispersion forces. ABINIT's PAW files are the JTH set, which was made with PBE.", "caveats": ["Spin–orbit coupling, which is left out, may narrow this gap. In our tests on 207 iodides, pooled over methods from PBE and r²SCAN to hybrids and G₀W₀, it took 0.2 eV off the gap in the median, and up to 0.5.", "Two forms have this group. This is the black perovskite, and the yellow form is calculated apart."]}, "values": {"volume_Å3_per_atom": 47.34, "density_g_per_cm3": 4.44, "formation_energy_eV_per_atom": -1.068, "band_gap_eV": 0.85, "least_direct_gap_eV": 0.85, "magnetic_order": "none"}, "structure": {"cell": {"a": 8.873, "b": 12.437, "c": 8.58}, "sites": [["Cs", "4c", 0.0595, 0.25, 0.5189], ["Sn", "4a", 0, 0, 0], ["I", "4c", -0.0015, 0.25, 0.0576], ["I", "8d", 0.206, 0.5297, 0.2964]], "relaxed_in": "r²SCAN", "starting_structure": "a calculated one from the Materials Project", "before_relaxation": {"space_group": "Pnma", "cell": {"a": 8.678, "b": 12.624, "c": 8.73}, "sites": [["Cs", "4c", 0.005, 0.25, 0.4906], ["Sn", "4a", 0, 0, 0], ["I", "4c", 0.0004, 0.25, 0.0198], ["I", "8d", 0.2024, 0.5083, 0.2972]]}}, "notes_on_the_results": {"notes": ["Relaxed CsSnI₃: space group Pnma, 20 atoms in the primitive cell, 47.34 Å³ per atom, 4.44 g/cm³", "Neighbours: Cs has 9 I at 3.95 to 4.65 Å [1 more I at 5.02 Å]. Sn has 6 I (4 at 3.15 and 2 at 3.16 Å) [SnI₆ octahedron]. I1 has 2 Sn at 3.15 Å (162° apart) and 3 Cs (1 at 3.95, 1 at 4.00 and 1 at 4.65 Å). I2 has 2 Sn at 3.15 and 3.16 Å (156° apart) and 3 Cs (1 at 3.95 and 2 at 4.18 Å).", "DFT ends in this structure both from the starting structure and from a learned potential's guess.", "Formation energy: −1.068 eV per atom, from bcc Cs (space group Im-3m), grey Sn (space group Fd-3m) and solid I₂ (space group Cmce).", "Magnetism: no moments survive from a start with parallel spins.", "Band gap (r²SCAN): 0.85 eV, direct, at Γ. Spin–orbit coupling, which is left out, may narrow this gap. In our tests on 207 iodides, pooled over methods from PBE and r²SCAN to hybrids and G₀W₀, it took 0.2 eV off the gap in the median, and up to 0.5."]}, "run_times": {"this_calculation": ["ABINIT, r²SCAN single point, 2 runs (20 atoms, 8 k-points, spin-polarised, light settings): 12 to 14 min each on 16 vCPUs.", "The learned potential PET-OMat, finite-difference Hessian to precondition DFT's relaxation, 3 runs (20 atoms): 9 to 13 s each on 4 vCPUs, summing to 31 s.", "ABINIT, r²SCAN relaxation, 3 runs (20 atoms): from 35 min (24 k-points, 3 steps) to 2.6 h (8 k-points, 10 steps) on 16 vCPUs, summing to 3.7 h.", "ABINIT, r²SCAN single point with band energies (20 atoms, 24 k-points, bands at 56 k-points): 22 min on 16 vCPUs (Intel Xeon).", "Together these used 73 vCPU-hours."]}}